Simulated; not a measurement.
{"formula": "PtN2S2", "space_group": "C2/m", "property": "point defect", "of": {"defect": "S vacancy"}, "method": {"name": "r²SCAN+rVV10 supercell at one k-point, searched from several starting structures in PBEsol, corrected for its size, and set against HSE06's band edges", "program": "VASP 6.6.1, with our DFT code for the band edges and the permittivity, and pydefect 0.10.1 for the correction", "known_error": "Seven anion vacancies' levels were 0.6 eV from measured ones on average; formation energies were 0.5 eV off for Schottky and Frenkel pairs, nearly all in halides, and a like calculation of neutral oxygen vacancies was 0.8 eV off."}, "notes": ["Charges from +2 to −4 were calculated, in a supercell of 60 atoms whose images lie 10.6 Å apart. There, at one mean-value k-point, away from Γ, VASP relaxed 23 defect structures with PBEsol, and then, with r²SCAN+rVV10, the best at each charge that the defect held. A relaxation stops, often at its first step in the second functional, once it is predicted to gain under 4 meV more in the first or 8 meV in the second, and that gain is counted. One that runs out of steps may have up to 50 meV left. The size correction (after Kumagai and Oba) uses a static permittivity of 2.9 to 9.4 by axis.", "The remaining notes are on the crystal's structure and ground state.", "The gap in r²SCAN+rVV10 is typically 20 to 30% too narrow, by our tests."], "caution": "Some of these results are doubtful; see the notes after them.", "structure": {"cell": {"a": 6.117, "b": 3.528, "c": 9.237, "beta": 95.18}, "sites": [["Pt", "2a", 0, 0, 0], ["N", "4i", 0.0416, 0, 0.45], ["S", "4i", 0.3149, 0, 0.8651]], "relaxed_in": "r²SCAN+rVV10", "starting_structure": "a calculated one from the Alexandria database"}, "values": {"host_band_gap_eV": 2.67, "stable_charges": [1, 0, -1, -2], "transition_levels": [{"charges": "+1/0", "above_valence_band_eV": 0.66, "below_conduction_band_eV": 2.0}, {"charges": "0/-1", "above_valence_band_eV": 2.03, "below_conduction_band_eV": 0.63}, {"charges": "-1/-2", "above_valence_band_eV": 2.56, "below_conduction_band_eV": 0.11}], "formation_energy_with_fermi_level_at_valence_band_top_eV": {"+2": 1.24, "+1": 1.16, "0": 1.82, "-1": 3.85, "-2": 6.41}, "formation_energy_with_fermi_level_in_mid_gap_eV": 1.82, "growth_for_these_energies": {"chemical_potentials_from_elements_at_0_K_eV": {"S": -0.3}, "in_equilibrium_with": ["solid PtS₂ from the Materials Project", "solid PtS from the Materials Project"]}, "opposite_growth": {"chemical_potentials_from_elements_at_0_K_eV": {"S": 0.0}, "in_equilibrium_with": ["elemental S"], "adds_to_formation_energy_eV": 0.3}, "unpaired_electrons": {"+1": 1, "0": 0, "-1": 1, "-2": 2}, "capture_of_a_carrier": {"charge_before": 1, "captures": "electron", "zero_phonon_line_eV": 2.0, "relaxation_energy_eV": 0.05, "mean_phonon_energy_meV": null, "huang_rhys_factor": null, "classical_barrier_to_nonradiative_capture_eV": null, "emission_peak_if_radiative_eV": 1.95, "emission_width_at_300_K_eV": 0.12}}, "ground_state": {"method": "r²SCAN+rVV10", "program": "our DFT code", "energy_above_hull_meV_per_atom": 20, "magnetic_order": "none"}, "notes_on_the_results": {"notes": ["Aligned by the mean electrostatic potential, HSE06's valence-band top lies 0.37 eV below r²SCAN+rVV10's, and its conduction-band bottom 0.32 eV above r²SCAN+rVV10's, whose gap is 1.97 eV with the supercell's settings. These values leave out spin–orbit coupling, which narrows the ground state's gap by 0.05 eV. Unless it is said below, a deep level stays put while those edges move, so its depth changes by that edge's shift.", "At a charge of 0, its 3 nearest Pt (at first 2.39 Å away) move about 0.05 Å inwards. At a charge of −1, with one unpaired electron and 89% of the atoms' spin on three Pt and three S, its 3 nearest Pt (at first 2.39 Å away) move by under 0.05 Å on average. At a charge of +1, with one unpaired electron and 64% of the atoms' spin on three S and three Pt, its 3 nearest Pt (at first 2.39 Å away) move by under 0.05 Å on average. At a charge of −2, with two unpaired electrons and 87% of the atoms' spin on three Pt and three S, its 3 nearest Pt (at first 2.39 Å away) move about 0.05 Å inwards.", "By these energies the crystal can't form from N₂ at 1000 K and 1 bar (−1.03 eV for N), so, of the growths that its competing phases allow, the one that needs the least of that gas is taken, whether or not it is the best. These energies put the crystal 2 meV per atom above its competing phases of other formulas, which is within the functional's error, so it is taken as level with them, which narrows the chemical potentials' range or fixes them.", "At a charge of +1 the defect can capture an electron from the conduction-band bottom, which frees 2.00 eV. The atoms then move, by 1.3 amu^½ Å in mass-weighted distance, and give 0.05 eV to phonons, so the emission peaks at 1.95 eV. They relax too little within the cell for the phonons' energy to be told from noise, but by a classical estimate the band is 0.12 eV wide at half its height at 300 K. As it came, that energy is 38 meV, for a Huang–Rhys factor of 1.4, which is only for information. The two states' parabolas cross 17.8 eV up, which is the classical barrier to capture without light. Any error in HSE06's gap passes into these energies. With so little relaxation the barrier can't be told from noise either. In our tests in GaN, this method's emission peaks were 0.15 to 0.9 eV too low.", "That near the conduction-band bottom, and at so high a charge, (−1/−2) may not lie in the gap at all, given the error of the correction for the cell's size.", "These numbers aren't settled, and are only for information. With the Fermi level at the valence-band top, the formation energy came out at 14.09 eV at a charge of −4.", "With the Fermi level at the valence-band top, the formation energy is 10.32 eV at a charge of −3. By these runs that charge is never stable, and in a larger cell the defect may not keep it.", "The level (−1/−2) lies inside r²SCAN's own conduction band, and would leave the gap if it moved with that edge to HSE06's. Each charge's spin was chosen at a k-point that splits degenerate levels, and in PBEsol unless another came close there, so a higher one may be the true one. In such a compound of Pt, HSE06's gap may be too wide as well as too narrow, and the levels' depths err with it. The edges' error also passes into the formation energies of charged states, and of those with a shallow or localised carrier."]}, "run_times": {"this_property": ["Our DFT code, r²SCAN single point, 2 runs (5 atoms): 5 s (98 k-points) and 11 s (384 k-points) on 4 vCPUs (AMD EPYC).", "Our DFT code, r²SCAN single point with band energies, 3 runs (5 atoms, 98 k-points): from 5 s (bands at 15 k-points) to 8 s (bands at 165 k-points) on 4 vCPUs (AMD EPYC), summing to 19 s.", "Our DFT code, HSE06 single point with band energies (5 atoms, 98 k-points, bands at 10 k-points): 47 s on 16 vCPUs (AMD EPYC).", "Our DFT code, r²SCAN single point with band energies (5 atoms, 192 k-points, bands at 4 k-points): 6 s on 4 vCPUs (AMD EPYC).", "Our DFT code, r²SCAN DFPT Γ-point phonons, permittivity and Born charges with their ground state (5 atoms, 192 k-points, further k-points of its own for the field's response): 28 s on 16 vCPUs (AMD EPYC).", "pydefect, finite-size charge corrections, 28 runs: 2 to 3 s each on 4 vCPUs, summing to 63 s.", "Its runs, timed or not, include those on the perfect crystal, and any on an element, but not those behind its hull of competing phases."]}}